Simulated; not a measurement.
{"formula": "Mg2MnSc3S8", "space_group": "C2/m", "property": "band gap", "method": {"name": "HSE06, without phonons or spin–orbit coupling", "program": "dft", "known_error": "In our tests on 44 magnetic insulators of 3d metals, HSE06 missed the measured gap, mostly an edge of absorption, by 0.7 eV on average, and was usually too wide."}, "notes": ["The least direct gap is taken within one spin.", "HSE06's band edges were sought on its k-mesh, at points where the ground state's bands lie at or near their edges, and where its own levels pointed to a narrower gap. So a place that symmetry doesn't fix is usually taken from those bands, and is only rough.", "HSE06 can hold up moments and open a false gap in a compound that is really a metal, as many with one d electron or a mixed valence are.", "Coordinates of k are in the reciprocal axes of the conventional cell.", "The remaining notes are on the crystal's structure and ground state.", "r²SCAN can choose the wrong magnetic order, or give one to a crystal that really has none."], "caution": "The crystal's structure or ground state is in some doubt; see the notes after the results.", "values": {"band_gap_eV": 0.85, "gap_type": "indirect", "valence_top_at": "Γ", "conduction_bottom_at": "near k = (0, 0.5, 0.5)", "least_direct_gap_eV": 1.05, "least_direct_gap_at": "near k = (0, 0.5, 0.5)"}, "structure": {"cell": {"a": 13.059, "b": 7.425, "c": 7.379, "beta": 124.17}, "sites": [["Mg", "4i", 0.3777, 0, 0.6321], ["Mn", "2a", 0, 0, 0], ["Sc", "2c", 0, 0, 0.5], ["Sc", "4e", 0.25, 0.25, 0], ["S", "4i", 0.2372, 0, 0.748], ["S", "4i", 0.2495, 0, 0.2358], ["S", "8j", 0.009, 0.2274, 0.7747]], "relaxed_in": "r²SCAN", "starting_structure": "a calculated one from the Materials Project"}, "ground_state": {"method": "r²SCAN", "program": "dft", "energy_above_hull_meV_per_atom": 33, "band_gap_eV": 0.24, "magnetic_order": "ferromagnetic"}, "notes_on_the_results": {"notes": ["Both edges belong to the majority spin.", "The remaining notes are on the crystal's structure and ground state.", "The crystal's relaxation began in space group R-3m with 14 atoms in the primitive cell, and didn't keep that symmetry.", "Calculated moments can open a gap as narrow as this crystal's in one that is really a metal, as r²SCAN's do in TaSe₂, though a real gap may also be wider."]}, "run_times": {"this_property": ["HSE06 single point with band energies (14 atoms, 3×3×3 k-mesh, bands at 6 k-points, spin-polarised): 50 s on 16 vCPUs (AMD EPYC).", "PBEsol+U single point, 2 runs (14 atoms, 2×2×2 k-mesh, spin-polarised): 7 to 9 s each on 4 vCPUs (AMD EPYC).", "PBEsol+U search for the lowest filling of the orbitals (14 atoms, 2×2×2 k-mesh, spin-polarised, light settings): 7 s on 4 vCPUs (AMD EPYC).", "HSE06 single point with band energies (14 atoms, 3×3×3 k-mesh, bands at 6 k-points, spin-polarised): 3.4 min on 16 vCPUs (AMD EPYC).", "Together these used 68 vCPU-minutes."]}}